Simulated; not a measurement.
{"formula": "V4Cr3", "space_group": "R-3m", "property": "magnetic ground state among collinear orders", "method": {"name": "r²SCAN", "program": "dft", "known_error": "On metals of V to Ni other than oxides and halides in our tests, it told rightly whether a magnet has a net moment or is an antiferromagnet in 82 of 96, made strong magnets' net moments 14% too large on average, and gave moments to 13 of 22 that have no magnetic order. Its competing phases and elements may have used any of our builds. Put on one zero, their energies agreed within 0.13 meV per atom in nine of ten, but about one magnetic run in fifty ended in another state."}, "notes": ["The moments are spins alone, and a site's is that within a sphere whose radius is about 0.4 of its atom's shortest bond.", "A label such as V1 counts that element's sites, in the structure's order.", "r²SCAN puts the magnetic metals Cr, Fe and Co too low in energy beside many of their compounds, so one that has been made can seem unstable, most of all where that element is among its competing phases.", "Plain r²SCAN's moments in the antiferromagnetic metals that we tested were about right where the measured ones are large, but 1 to 2 μB too high where those are about 2 μB or less. Plain r²SCAN also gives moments, small or large, to many metals that have no magnetic order."], "caution": "Some of these results are doubtful; see the notes after them.", "values": {"magnetic_order": "antiferromagnetic", "kind_of_order_is_decided_in_this_method": true, "net_moment_μB_per_formula_unit": 0.0, "site_moments_μB": {"V1": [0.25, -0.25], "V2": [0.96, -0.96], "Cr2": [1.75, -1.75]}, "list_of_orders": [{"order": "the ground state's order (spins opposed in all of the Cr2–V2 pairs at 2.48 Å and all of the V2–V2 pairs at 4.23 Å)", "energy_meV_per_magnetic_atom": -16.6}, {"order": "spins opposed in all of the Cr2–V2 pairs at 2.48 Å and none of the V2–V2 pairs at 4.23 Å (0.6 μB on V and 1.2 μB on Cr)", "energy_meV_per_magnetic_atom": -12.4}, {"order": "no moments", "energy_meV_per_magnetic_atom": 0}]}, "structure": {"cell": {"a": 4.081, "c": 18.394}, "sites": [["V", "6c", 0, 0, 0.2871], ["V", "6c", 0, 0, 0.4288], ["Cr", "3a", 0, 0, 0], ["Cr", "6c", 0, 0, 0.1422]], "relaxed_in": "r²SCAN", "starting_structure": "a calculated one from the Alexandria database"}, "ground_state": {"method": "r²SCAN", "program": "dft", "energy_above_hull_meV_per_atom": 56}, "notes_on_the_results": {"notes": ["By their coarse meshes of k-points, the list's energies can be several meV off.", "Another structure of this formula, one from Alexandria in space group Cm, lies 13 meV per atom below the crystal.", "Spins are opposed in all of the Cr2–V2 pairs at 2.51 Å and in all of the Cr2–Cr2 pairs at 2.52 Å.", "This is the lowest state found from 23 collinear starts. The list's distances and energies, per magnetic atom, are from rougher runs with fewer k-points, on the structure relaxed from parallel spins. With the two compared states relaxed and with the full k-points, this state lies 24 meV per magnetic atom below the state without moments. The atoms that count as magnetic here are half of the V and 2/3 of the Cr."]}}